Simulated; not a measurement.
{"formula": "Zn2Ga6Sn", "space_group": "P4/mmm", "property": "Mössbauer parameters", "of": {"nucleus": "119Sn"}, "method": {"name": "r²SCAN", "program": "dft", "known_error": "In our tests its isomer shifts missed 27 measured ones by 0.12 mm/s on average, and its splittings were typically a quarter off, and too large for tin(II)."}, "notes": ["The parameters are for atoms at rest. Velocities are for the γ ray of 23.87 keV. The splitting has the sign of eQVzz, for the excited level's tabulated quadrupole moment Q of −132 mb (Stone, IAEA, INDC(NDS)-0833, 2021).", "The isomer shift is against CaSnO₃ or SnO₂, from the density at the nucleus by a straight line that is fitted to the measured shifts of 27 sites. How well it ranks similar crystals hasn't been tested.", "Spin–orbit coupling is left out, which can move the gradients at and beside Sn. In our tests it moved some heavy elements' by next to nothing, and Bi's in Bi₂Se₃ by over half.", "The remaining notes are on the crystal's structure and ground state.", "r²SCAN puts grey tin, the reference for Sn, about 0.1 eV per atom too far below white tin, the metal (against the real difference in Mehl et al., arXiv:2010.07168). So a metal's formation energy can be about 0.1 eV too high for each Sn atom, as our fit to measured intermetallics also finds, with a wide scatter. That changes its energy above the hull only where elemental Sn is a competing phase."], "structure": {"cell": {"a": 3.928, "c": 10.706}, "sites": [["Zn", "2g", 0, 0, 0.384], ["Ga", "1a", 0, 0, 0], ["Ga", "1c", 0.5, 0.5, 0], ["Ga", "4i", 0, 0.5, 0.2141], ["Sn", "1d", 0.5, 0.5, 0.5]], "relaxed_in": "r²SCAN", "starting_structure": "a calculated one from the Alexandria database"}, "values": {"sites": {"Sn": {"isomer_shift_mm_per_s": 2.86, "quadrupole_splitting_mm_per_s": -0.46, "Vzz_1e21_V_per_m2": 5.57, "asymmetry": 0, "Vzz_axis": "along c"}}}, "ground_state": {"method": "r²SCAN", "program": "dft", "energy_above_hull_meV_per_atom": 145, "magnetic_order": "none"}, "notes_on_the_results": {"notes": ["By Löwdin's projections, Sn's valence shell holds 1.82 s and 2.70 p electrons, of which the p orbital along the axis of Vzz holds 0.75 electrons, and the two across it 0.98 each on average. These counts move charge from anions to cations, so they compare only between sites with like neighbours, and to about 0.03 electron. In our tests such counts followed large changes of a gradient, but not always those of about 10%. In a few test crystals an s electron was worth about +3.6 mm/s of shift, and a p electron −0.4."]}, "run_times": {"this_property": ["r²SCAN single point with electric field gradients (9 atoms, 2,420 k-points): 21 s on 16 vCPUs (Intel Xeon).", "r²SCAN single point with electric field gradients (9 atoms, 1,152 k-points): 53 s on 4 vCPUs (Intel Xeon).", "r²SCAN single point (9 atoms, 588 k-points): 40 s on 4 vCPUs (Intel Xeon).", "Together these used 12 vCPU-minutes."]}}